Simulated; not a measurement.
{"formula": "YBi2FeO6", "space_group": "R3", "property": "refractive index and optical absorption", "method": {"name": "r²SCAN+U by independent particles, moved to HSE06's gap, without excitons, local fields, phonons or spin–orbit coupling", "program": "dft", "known_error": "We have no test on magnets, and in our tests on 54 other crystals with direct gaps over 1.2 eV, it missed the refractive index measured below the gap by 3% on average."}, "notes": ["In a magnet one shift for all transitions is crude, and those within an ion's own shell, which colour many such crystals, are missing. If p, d or f levels of Bi form a band edge, spin–orbit coupling mixes them, which can brighten a weak or forbidden transition, though not one that parity forbids.", "Spin–orbit coupling, which is left out, narrows the band gap by an estimated 0.08 eV, and may move the onsets by as much.", "The onsets share the error of HSE06's gap. In our tests on 44 magnetic insulators of 3d metals, HSE06 missed the measured gap, mostly an edge of absorption, by 0.7 eV on average, and was usually too wide.", "The remaining notes are on the crystal's structure and ground state.", "In our tests on oxides, the gap in r²SCAN with a U missed measured ones by 0.5 eV on average, and was about as often too wide as too narrow.", "r²SCAN+U can choose the wrong magnetic order, or give one to a crystal that really has none."], "caution": "Some of these results are doubtful; see the notes after them.", "values": {"refractive_index_at_long_wavelengths": 2.3, "electronic_permittivity": 5.27, "refractive_index_at_589_nm": 2.39, "refractive_index_at_589_nm_by_polarisation": {"across c": 2.42, "along c": 2.33}, "birefringence_at_long_wavelengths": 0.067, "birefringence_at_589_nm": 0.087, "abbe_number": 18, "onset_of_direct_absorption_at_1_per_μm_eV": 3.7, "onset_above_band_gap_eV": 0.1, "onset_of_direct_absorption_at_10_per_μm_eV": 3.78, "direct_absorption_at_589_nm_per_μm": 0, "efficiency_of_an_ideal_solar_cell_0.5_μm_thick_by_direct_absorption_percent": 0.5}, "structure": {"cell": {"a": 5.824, "c": 14.546}, "sites": [["Y", "3a", 0, 0, 0], ["Bi", "3a", 0, 0, 0.218], ["Bi", "3a", 0, 0, 0.716], ["Fe", "3a", 0, 0, 0.5039], ["O", "9b", 0.0119, 0.4272, 0.7778], ["O", "9b", 0.05, 0.763, 0.6053]], "relaxed_in": "r²SCAN+U (U = 2.5 eV on Fe)", "starting_structure": "a calculated one from the Alexandria database"}, "ground_state": {"method": "r²SCAN+U", "program": "dft", "energy_above_hull_meV_per_atom": 87, "magnetic_order": "antiferromagnetic"}, "notes_on_the_results": {"notes": ["Every transition is moved up by 0.91 eV, which makes the least direct gap 3.69 eV, as in HSE06. The band gap in HSE06 is 3.60 eV, and without phonons nothing is absorbed between the two.", "The transition across r²SCAN+U's least direct gap is weak: its Kane energy 2|p|²/m is 0.04 eV, as a mean over polarisations (0.04 across c and 0.03 along c). The first transition at that point whose mean Kane energy is 1 eV or more lies 1.80 eV higher. But absorption is strong just above that gap, so the transition across the least direct gap doesn't describe the edge.", "The polarisations' onsets lie close together: their spread, from where one reaches 1 per μm to where all do, is 0.03 eV.", "Up to 11 eV, the mean ε₂, smoothed, has peaks of 2.7 at 3.9 eV, 7.5 at 5.5 eV and 7.7 at 6.8 eV.", "The order of its spins splits polarisations that the given structure makes alike, so the spread of the onsets is unsure, and the birefringence may owe something to that order."]}, "run_times": {"this_property": ["HSE06 single point with band energies (20 atoms, 24 k-points, bands at 10 k-points, spin-polarised): 1.9 min on 16 vCPUs (AMD EPYC).", "r²SCAN+U single point with independent-particle optics, 2 runs (20 atoms, 200 k-points, spin-polarised): 3.6 min (1 k-point for the optics, 52 empty bands) and 45 min (81 empty bands) on 16 vCPUs (AMD EPYC).", "Together these used 13 vCPU-hours."]}}